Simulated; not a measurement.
{"formula": "P2Se2O9", "space_group": "Cc", "property": "surface energy and band edges", "of": {"face": "(0 1 0)", "termination": "O (out of SeO2), with SeO (out of SeO2) at 1.20 Å and PO at 1.39 Å beneath it as cut"}, "method": {"name": "r²SCAN on a slab, with HSE06 for the band edges that are marked so", "program": "dft", "known_error": "In our tests on ten faces, ionisation energies were on average 0.4 eV off in HSE06 and 0.8 in r²SCAN, and up to 1.1 and 1.7 too low (MgO), and seven faces' affinities 0.3 and 0.4 eV off on average, and up to 0.9 and 1.2; the surface energy is untested."}, "notes": ["The band edges are the crystal's own, and leave out the face's states in the gap.", "The cut isn't flat, but goes round some atoms.", "The cut breaks 8.5 Se–O (2.15 to 2.28 Å) bonds per nm², for the two new faces together.", "The slab is bare and stoichiometric. A learned potential (PET-OMat) chose its cut and starting positions, from which r²SCAN relaxed it, with its middle held. A reconstruction may have been missed.", "The remaining notes are on the crystal's structure and ground state.", "The gap in r²SCAN is typically 20 to 30% too narrow, by our tests."], "structure": {"cell": {"a": 5.175, "b": 13.237, "c": 9.312, "beta": 103.19}, "sites": [["P", "4a", 0, 0.0973, 0], ["P", "4a", 0.066, 0.1876, 0.5842], ["Se", "4a", 0.0278, 0.4627, 0.0449], ["Se", "4a", 0.2495, 0.1985, 0.2936], ["O", "4a", 0.01, 0.204, 0.9454], ["O", "4a", 0.0151, 0.1863, 0.4085], ["O", "4a", 0.0384, 0.2922, 0.6418], ["O", "4a", 0.0669, 0.0952, 0.1736], ["O", "4a", 0.1979, 0.027, 0.947], ["O", "4a", 0.2181, 0.4466, 0.4419], ["O", "4a", 0.3513, 0.1473, 0.6399], ["O", "4a", 0.3644, 0.3861, 0.1244], ["O", "4a", 0.4888, 0.1071, 0.3776]], "relaxed_in": "r²SCAN", "starting_structure": "a guess, made by putting other elements into another crystal's structure, and relaxing or resizing it with learned potentials", "slab": {"atoms": 78, "thickness_A": 19.9, "surface_cell": {"a": 5.17, "b": 9.31, "gamma": 76.8}}}, "values": {"surface_energy_J_per_m2": 0.55, "ionisation_energy_eV": 8.72, "electron_affinity_eV": 5.34, "ionisation_energy_hse06_eV": 9.43, "electron_affinity_hse06_eV": 5.03, "gap_at_face_eV": 2.75, "filled_surface_states_above_valence_top_eV": 0.22, "empty_surface_states_below_conduction_bottom_eV": 0.42, "tensile_surface_stress_averaged_over_directions_N_per_m": 0.3, "outer_atoms_move_out_from_slab_middle_A": {"O": 0.02}}, "ground_state": {"method": "r²SCAN", "program": "dft", "energy_above_hull_meV_per_atom": 36, "magnetic_order": "none"}, "run_times": {"this_property": ["The learned potential PET-OMat, first guess at the structure, which DFT may not use (26 atoms): 16 s on 4 vCPUs (AMD EPYC).", "The learned potential PET-OMat, screening and relaxations of candidate slabs, 7 runs: from 11 s (at most 128 atoms) to 11 min (at most 128 atoms, 13 faces) on 16 vCPUs, summing to 32 min.", "r²SCAN single point, 20 runs: from 19 s (52 atoms, 24 k-points) to 15 min (130 atoms, 48 k-points, cell with vacuum) on 16 vCPUs (AMD EPYC), summing to 71 min.", "r²SCAN single point, 5 runs: from 20 s (26 atoms, 48 k-points) to 33 s (26 atoms, 54 k-points) on 4 vCPUs, summing to 2.1 min.", "r²SCAN relaxation in a fixed cell, 4 runs (cell with vacuum): from 35 s (52 atoms, 8 k-points, 10 steps) to 3.8 min (156 atoms, 4 k-points, 16 steps) on 16 vCPUs (AMD EPYC), summing to 7.2 min.", "r²SCAN single point with band energies, 2 runs (cell with vacuum): 68 s (78 atoms, 12 k-points, bands at 22 k-points) and 3.5 min (156 atoms, 6 k-points, bands at 14 k-points) on 16 vCPUs (AMD EPYC).", "r²SCAN single point with band energies, 2 runs (26 atoms, 24 k-points, bands at 1 k-point): 13 to 14 s each on 4 vCPUs (AMD EPYC).", "HSE06 single point with band energies (26 atoms, 24 k-points, bands at 3 k-points): 38 s on 16 vCPUs (AMD EPYC).", "HSE06 single point, 2 runs (cell with vacuum): 78 s (52 atoms, 6 k-points) and 2.9 min (104 atoms, 4 k-points) on 16 vCPUs (AMD EPYC).", "Together these used 32 vCPU-hours.", "These runs were for 6 cuts of its faces together."]}}